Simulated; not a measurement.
{"formula": "Nd(ClO4)3", "space_group": "P6_3/m", "property": "elastic stiffness", "method": {"name": "r²SCAN, from the stresses under strains of about 1% with the atoms relaxed, at 0 K", "program": "our DFT code", "known_error": "In our tests of r²SCAN on semiconductors and insulators without moments, the bulk modulus was typically 6% from the measured one (167 crystals), and the shear modulus 4%, mostly too high (57)."}, "notes": ["The constants are the independent ones, in Voigt's notation, with x along a and y in the plane of a and b.", "The first three moduli are a polycrystal's, as Hill's means of Reuss's and Voigt's bounds, and they give the sound speeds and the Debye temperature. The hydrostatic bulk modulus is a single crystal's, in the limit of zero pressure. The minimum conductivity is Cahill's estimate of what vibrations alone would carry in the same solid fully disordered, at high temperature, and isn't the crystal's.", "An elastically stable crystal can still have unstable vibrations.", "With 4f held in the core, any softening from those electrons' order or their response to a strain is left out. In our tests on 19 such crystals of trivalent lanthanides, eight of them elements, the bulk modulus was typically 4% from the measured one.", "The remaining notes are on the crystal's structure and ground state.", "Nd is calculated as trivalent, with its 4f electrons held in the core, so their moment and levels are left out. Its PAW file is pslibrary's, regenerated with an added f projector that was set by agreement with VASP.", "The gap in r²SCAN is usually too narrow, but the 4f levels that are left out, above all Pr's and Tb's, can really lie inside a wide gap, and make the real one narrower still."], "caution": "The crystal's structure or ground state is in some doubt; see the notes after the results.", "structure": {"cell": {"a": 9.337, "c": 5.843}, "sites": [["Nd", "2c", "1/3", "2/3", 0.25], ["Cl", "6h", 0.3858, 0.0935, 0.25], ["O", "6h", 0.0253, 0.469, 0.25], ["O", "6h", 0.2122, 0.0165, 0.25], ["O", "12i", 0.1992, 0.7447, 0.5495]], "relaxed_in": "r²SCAN", "starting_structure": "a measured one from the Crystallography Open Database"}, "values": {"bulk_modulus_GPa": 30.5, "shear_modulus_GPa": 16.0, "young_modulus_GPa": 40.9, "poisson_ratio": 0.28, "elastically_stable": true, "elastic_constants_GPa": {"C11": 37.1, "C12": 16.8, "C13": 29.1, "C33": 83.6, "C44": 25.4}, "density_g_per_cm3": 3.33, "hydrostatic_bulk_modulus_GPa": 26.9, "bulk_modulus_bounds_GPa": [26.9, 34.2], "shear_modulus_bounds_GPa": [14.4, 17.7], "universal_anisotropy_index": 1.4, "bulk_over_shear_modulus": 1.9, "young_moduli_along_x_y_z_GPa": [25.3, 25.3, 52.2], "linear_compressibilities_along_x_y_z_per_TPa": [19.4, 19.4, -1.53], "longitudinal_sound_speed_km_per_s": 3.95, "transverse_sound_speed_km_per_s": 2.19, "mean_sound_speed_km_per_s": 2.44, "debye_temperature_K": 303, "minimum_lattice_thermal_conductivity_W_per_m_K": 0.81}, "ground_state": {"method": "r²SCAN", "program": "our DFT code", "energy_above_hull_meV_per_atom": 106, "magnetic_order_without_4f_moments": "none"}, "notes_on_the_results": {"notes": ["The remaining notes are on the crystal's structure and ground state.", "Learned potentials relaxed some other structures of this formula and put them higher, and DFT didn't calculate them, so one may still be lower."]}, "run_times": {"this_property": ["Our DFT code, r²SCAN relaxation in a fixed cell for the elastic constants, 5 runs (32 atoms, 45 k-points): from 14 s (2 steps) to 44 s (5 steps) on 16 vCPUs (AMD EPYC), summing to 2.2 min."]}}